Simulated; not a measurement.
{"reaction": "[VOCl(H₂O)₄]⁺ + Cl⁻ ⇌ [VOCl₂(H₂O)₃] + H₂O", "what": "Binding of Cl⁻, to give V(IV) with 2 × chloride, at a net charge of 0", "ligand": {"name": "chloride", "as_a_neutral_molecule": "HCl", "SMILES_without_its_movable_protons,_and_with_its_donors_numbered": "[Cl-:1]"}, "about": "An equilibrium in water at 25 °C and infinite dilution, of the sort that decides what wet etches, cleans and polishes dissolve and keep in solution. A complex here has one central atom, and is given in its lowest form found, with whatever number of bound waters that has. Ions and ligands are crossed to fill series, so many of these species would really precipitate, polymerise or react further, or form too slowly to be seen, and none of that is considered.", "series": ["Binding of Cl⁻, to give M(IV) with 2 × chloride, at a net charge of 0", "Binding of L, with a charge of −1, to give V(IV) with 2 × L, at a net charge of 0", "Binding of Cl⁻, to give V(IV) with n × chloride, at a net charge of +2 − n"], "method": {"solvent": "There are two models of the water, both inside a continuum. The fuller one gives each solute 12 explicit outer waters, beyond any that are bound to its centre. The other has no outer waters. The continuum has no hydrogen bonds, and hydrates small or highly charged ions too weakly, so without outer waters a reaction that neutralises charge is often too favourable by many powers of ten.", "structures": "The learned potential OrbMol-v2, with a cheap continuum and corrections from DFT, searched the number of bound waters, the donors, the protons' places, the shape and the conformation. The lowest forms were then relaxed in B3LYP-D4 by PySCF, in C-PCM water with SMD's radii, with def2-SVP on H to F, def2-TZVP on heavier atoms (less the main groups' f functions), and diffuse functions on N, chalcogens and halogens. They were ranked by their free energy in ωB97M-V, the main method, less 8 kJ/mol for each bound water, which is our estimate of its gain from outer waters. The lowest was given outer waters, as were any close second and any likely form with one or two more bound waters, which may last only among outer ones. The lowest of those was then taken, by that method and the potential's vibrations, or by DFT's own where those were in doubt. It's used in every method. The model with no outer waters uses the form from which that cluster was begun, which needn't be its own lowest. Except under its clusters, a species is described below as it is with no outer waters.", "outer_waters": "The learned potential searched about 250 arrangements of the outer waters on that form, and B3LYP-D4 relaxed the whole of the likeliest cluster in which the solute keeps its protons and ligands. Its vibrations are from one-sided differences of DFT's forces, less the potential's estimate of their anharmonic error. A solute X has the chemical potential of X(H₂O)₁₂, less that of (H₂O)₁₂ at a twelfth of the liquid's concentration. One minimum so stands for the liquid's many arrangements. Bound waters may come off as it relaxes, which leaves more than 12 outer ones, and those further ones are subtracted at water's own chemical potential. The solute's conformation isn't searched again among the waters, so it may keep an inner hydrogen bond that they would really open. A free ligand, or an ion with only water's ligands, usually has the mean of two or three independent searches. Any CCSD(T) value with outer waters is ωB97M-V's, plus what CCSD(T) changes in the reaction without them, in which each proton is for this counted as H₃O⁺ less H₂O. There is none if a species has another form among the waters.", "free_energies": "All methods share the terms for nuclear motion: a rigid rotor with B3LYP-D4's unscaled harmonic vibrations, from differences of its forces, with Grimme's free-rotor entropy for modes under about 100 cm⁻¹. Small imaginary wavenumbers, which waters' nearly free turns often give, count as real. The terms include the spin's multiplicity and the symmetry number, which for a complex and its clusters is that of its donors on the nearest ideal polyhedron, halved if it's chiral and its ligand isn't. A linear complex has the whole molecule's, if that is larger. Other forms, conformers and orbital degeneracy aren't counted. Solutes are at 1 mol/L, and water is the pure liquid.", "energies": "Final energies are single points by PySCF, in the def2-TZVPD basis with density fitting, in SMD's continuum of water at 25 °C, with SMD18's radii for Br and I and at least 2 Å for each metal. Elements past Kr have def2's scalar-relativistic core potentials, and there is no other relativity, no spin–orbit coupling and no counterpoise correction. The second continuum is C-PCM, with 1.2 times the van der Waals radii (1.32 Å for H, and at least 2.4 Å for metals) and no surface tensions. The values in a vacuum are on the same structures. There most ions with two or more negative charges don't bind their last electrons, which only the basis holds in. Open shells are unrestricted. Several fillings of the centre's open shell were tried where its levels lie close.", "water": "With outer waters, a water molecule's chemical potential is the step from (H₂O)₁₂ to (H₂O)₁₃, by the means of about 16 searches of each. Without them, it's that of one molecule in the continuum, at 55.34 mol/L.", "properties": "Charges, spins and Wiberg's bond orders are of ωB97M-V's orbitals in SMD, in intrinsic atomic orbitals that are built on the free atoms' Hartree–Fock orbitals. The frontier levels are that calculation's too, where the lowest empty one is often a diffuse state, and the dipole is about the centre of mass.", "tests": "Of 464 species that were searched again with twice the starts, 13 came out over 14 kJ/mol lower with outer waters, which is 2.5 powers of ten in a constant, and 13 as much higher. The largest fall was 25 kJ/mol. Of 925 searches of outer waters on ions that had several, 1 ended over 25 kJ/mol above their middle one, or the lower of two. Such a stray is left out, but wouldn't be noticed in a complex with a ligand, which nearly always has only one. In 189 reactions with no outer waters, ωB97M-V/def2-QZVPPD was 2.9 kJ/mol from the main method on average (4.2% of their free energies' mean size). In 189 reactions with no outer waters, ωB97M-V by Psi4 was 0.9 kJ/mol from the main method on average (1.3% of their free energies' mean size).", "runs": "The runs below include those on rival forms, whose warnings needn't apply to the forms that are used."}, "results": [{"model": "with 12 outer waters", "equation": "[VOCl(H₂O)₄]⁺ + Cl⁻ ⇌ [VOCl₂(H₂O)₃] + H₂O", "known_error": "Against 553 binding constants that were measured, or follow from measured constants, ωB97M-V's values with 12 outer waters were 2.5 powers of ten off on average (50% of their mean size), with a mean error of +1.8. The other methods' average misses were: PBE0-D3(BJ) 3.3, r²SCAN-D4 2.9, CCSD(T) 2.5 (on 131). Between like-charged cases that differ only in the ion or the ligand, the 2741 changes were off by 67% of their measured mean size, and 92% of the 1754 of a power of ten or more had the right sign. Within one oxidation state, the 2708 changes were off by 67% of their measured mean size, and 92% of the 1736 of a power of ten or more had the right sign. The check of ωB97M-V, whose marks were 2 powers of ten, 50% and 85%, was missed. For the 270 with a ligand that we class, like this one, as binding by one donor, the mean error was +0.3, with a standard deviation of 1.9. For the 47 with this case's charges, the mean error was +0.0, with a standard deviation of 2.1. For the 6 with this ion, the mean error was +0.5, with a standard deviation of 1.4. For the 39 with this ligand, the mean error was −1.0, with a standard deviation of 2.0.", "scatter": "Independent searches of one solute's outer waters scatter by about 6 kJ/mol, which here is a standard deviation of about 1.5 in the value.", "log₁₀ K of binding": {"ωB97M-V": -2.2, "PBE0-D3(BJ)": -2.4, "r²SCAN-D4": -2.4}, "agreement": "The 3 methods agree in sign, and span 0.2, or 9% of ωB97M-V's value. They share the structures and the model of the water, whose errors aren't in that spread."}, {"model": "with no outer waters", "equation": "[VOCl(H₂O)₄]⁺ + Cl⁻ ⇌ [VOCl₂(H₂O)₃] + H₂O", "known_error": "Against 553 binding constants that were measured, or follow from measured constants, ωB97M-V's values with no outer waters were 9.3 powers of ten off on average (185% of their mean size), with a mean error of +9.3. The other methods' average misses were: PBE0-D3(BJ) 10.0, r²SCAN-D4 10.1, LC-ωPBE-D3(BJ) 10.4, CCSD(T) 9.1 (on 188). Between like-charged cases that differ only in the ion or the ligand, the 2741 changes were off by 121% of their measured mean size, and 93% of the 1754 of a power of ten or more had the right sign. Within one oxidation state, the 2708 changes were off by 120% of their measured mean size, and 93% of the 1736 of a power of ten or more had the right sign. The check of ωB97M-V, whose marks were 2 powers of ten, 50% and 85%, was missed. For the 270 with a ligand that we class, like this one, as binding by one donor, the mean error was +6.9, with a standard deviation of 5.1. For the 47 with this case's charges, the mean error was +7.4, with a standard deviation of 4.2. For the 6 with this ion, the mean error was +13.8, with a standard deviation of 3.5. For the 39 with this ligand, the mean error was +8.3, with a standard deviation of 4.2.", "log₁₀ K of binding": {"ωB97M-V": 7.7, "PBE0-D3(BJ)": 8.5, "r²SCAN-D4": 8.6, "LC-ωPBE-D3(BJ)": 8.3}, "agreement": "The 4 methods agree in sign, and span 0.9, or 12% of ωB97M-V's value. They share the structures and the model of the water, whose errors aren't in that spread.", "in_another_continuum": {"ωB97M-V in C-PCM": 7.1}}], "free_energy's_parts_kJ_per_mol": {"ωB97M-V energy in a vacuum": -547.1, "ωB97M-V SMD solvation": 508.7, "B3LYP-D4 nuclear motion, with spin and symmetry": -5.6, "total with no outer waters": -44.0, "ωB97M-V change to the model with outer waters": 56.6, "total with 12 outer waters": 12.7}, "species": [{"species": "[VOCl(H₂O)₄]⁺", "spin": "doublet", "spins_tried": ["doublet"], "ωB97M-V_⟨S²⟩": 0.768, "coordination_number": 6, "shape": "distorted octahedral", "opposite_each_other": ["Cl and H₂O", "H₂O and H₂O", "H₂O and O"], "bonds_to_the_centre": [{"donor": "Cl", "B3LYP-D4_lengths_Å": [2.321], "ωB97M-V_bond_orders": [0.6]}, {"donor": "O", "B3LYP-D4_lengths_Å": [1.579], "ωB97M-V_bond_orders": [2.14]}, {"donor": "H₂O", "B3LYP-D4_lengths_Å": [2.058, 2.061, 2.1, 2.301], "ωB97M-V_bond_orders": [0.34, 0.33, 0.29, 0.15]}], "ωB97M-V_charges_e": {"V": 1.36, "Cl": -0.58, "H₂O, on average": 0.17, "O": -0.47}, "ωB97M-V_spin_on_the_centre": 1.14, "most_positive_proton": {"on": "O", "ωB97M-V_charge_e": 0.448, "B3LYP-D4_bond_length_Å": 0.972}, "ωB97M-V_levels_eV": {"highest filled": -10.048, "lowest empty": 0.021}, "ωB97M-V_dipole_D": 15.08, "ωB97M-V_SMD_solvation_energy_kJ_per_mol": -399.3, "B3LYP-D4_zero_point_energy_kJ_per_mol": 273.1, "symmetry_number": 1, "searched": {"relaxations by the learned potential": 132, "constitutions ranked by DFT": 6, "forms that DFT began to relax": 7}, "other_forms": [{"form": "[VOCl(H₂O)₃]⁺", "spin": "doublet", "shape": "square pyramidal", "donors": {"Cl": 1, "O": 1, "H₂O": 3}, "free_energy_above_it_with_no_outer_waters_kJ_per_mol": {"ωB97M-V": 13.1, "PBE0-D3(BJ)": 8.4, "r²SCAN-D4": 12.9, "LC-ωPBE-D3(BJ)": 9.1}}], "its_clusters_with_outer_waters": [{"hydrogen_bonds_given_to_the_outer_waters": 8, "hydrogen_bonds_taken_from_them": 2, "ωB97M-V_charge_on_them_e": 0.54, "B3LYP-D4_bonds_to_the_centre_Å": {"Cl": [2.393], "O": [1.586], "H₂O": [2.031, 2.033, 2.052, 2.371]}, "ωB97M-V_chemical_potential_less_that_with_no_outer_waters_kJ_per_mol": -26.7}]}, {"species": "Cl⁻", "spin": "singlet", "ωB97M-V_most_negative_donor's_charge_e": -1.0, "ωB97M-V_levels_eV": {"highest filled": -8.9, "lowest empty": 2.17}, "ωB97M-V_dipole_D": 0.0, "ωB97M-V_SMD_solvation_energy_kJ_per_mol": -269.7, "B3LYP-D4_zero_point_energy_kJ_per_mol": 0.0, "symmetry_number": 1, "its_clusters_with_outer_waters": [{"hydrogen_bonds_given_to_the_outer_waters": 0, "hydrogen_bonds_taken_from_them": 4, "ωB97M-V_charge_on_them_e": -0.25, "ωB97M-V_chemical_potential_less_that_with_no_outer_waters_kJ_per_mol": -32.2}, {"hydrogen_bonds_given_to_the_outer_waters": 0, "hydrogen_bonds_taken_from_them": 4, "ωB97M-V_charge_on_them_e": -0.27, "ωB97M-V_chemical_potential_less_that_with_no_outer_waters_kJ_per_mol": -30.5}, {"hydrogen_bonds_given_to_the_outer_waters": 0, "hydrogen_bonds_taken_from_them": 4, "ωB97M-V_charge_on_them_e": -0.26, "ωB97M-V_chemical_potential_less_that_with_no_outer_waters_kJ_per_mol": -31.9}]}, {"species": "[VOCl₂(H₂O)₃]", "spin": "doublet", "spins_tried": ["doublet"], "ωB97M-V_⟨S²⟩": 0.768, "coordination_number": 6, "shape": "distorted octahedral", "opposite_each_other": ["Cl and Cl", "H₂O and H₂O", "H₂O and O"], "bonds_to_the_centre": [{"donor": "Cl", "B3LYP-D4_lengths_Å": [2.364, 2.365], "ωB97M-V_bond_orders": [0.53, 0.52]}, {"donor": "O", "B3LYP-D4_lengths_Å": [1.583], "ωB97M-V_bond_orders": [2.11]}, {"donor": "H₂O", "B3LYP-D4_lengths_Å": [2.078, 2.08, 2.344], "ωB97M-V_bond_orders": [0.32, 0.32, 0.14]}], "ωB97M-V_charges_e": {"V": 1.27, "Cl, on average": -0.62, "H₂O, on average": 0.15, "O": -0.49}, "ωB97M-V_spin_on_the_centre": 1.14, "most_positive_proton": {"on": "O", "ωB97M-V_charge_e": 0.44, "B3LYP-D4_bond_length_Å": 0.973}, "ωB97M-V_levels_eV": {"highest filled": -9.674, "lowest empty": 0.223}, "ωB97M-V_dipole_D": 9.66, "ωB97M-V_SMD_solvation_energy_kJ_per_mol": -129.5, "B3LYP-D4_zero_point_energy_kJ_per_mol": 208.3, "symmetry_number": 2, "searched": {"relaxations by the learned potential": 132, "constitutions ranked by DFT": 11, "forms that DFT began to relax": 6}, "other_forms": [{"form": "[VOCl₂(H₂O)₂]", "spin": "doublet", "shape": "square pyramidal", "donors": {"Cl": 2, "H₂O": 2, "O": 1}, "free_energy_above_it_with_no_outer_waters_kJ_per_mol": {"ωB97M-V": 2.2, "PBE0-D3(BJ)": -3.8, "r²SCAN-D4": 0.6, "LC-ωPBE-D3(BJ)": -1.7}}], "B3LYP-D4_harmonic_wavenumbers_cm⁻¹": "87 90 94 119 132 152 155 171 175 197 214 246 256 266 321 352 363 382 444 454 519 622 660 1032 1559 1567 1572 3724 3725 3750 3798 3798 3832", "B3LYP-D4_atoms_Å": "V 0.000 0.000 0.000; Cl -1.123 1.902 -0.846; Cl 0.422 -2.266 0.527; O 0.740 -0.356 -1.911; O -1.201 0.112 1.692; O -1.928 -1.002 -0.881; O 1.296 0.679 0.603; H -1.991 0.676 1.628; H -2.343 -0.529 -1.620; H -1.494 -0.733 2.076; H -1.829 -1.921 -1.175; H 0.304 0.107 -2.647; H 0.831 -1.285 -2.183", "its_clusters_with_outer_waters": [{"hydrogen_bonds_given_to_the_outer_waters": 6, "hydrogen_bonds_taken_from_them": 4, "ωB97M-V_charge_on_them_e": 0.3, "B3LYP-D4_bonds_to_the_centre_Å": {"Cl": [2.404, 2.423], "O": [1.587], "H₂O": [2.02, 2.076, 2.327]}, "ωB97M-V_chemical_potential_less_that_with_no_outer_waters_kJ_per_mol": -10.7}], "the_first_cluster's_B3LYP-D4_atoms_Å": "V 0.000 0.000 0.000; Cl -0.483 2.354 0.026; Cl 0.023 -2.410 -0.249; O 0.281 0.174 -2.050; O -0.905 -0.239 1.790; O -2.207 -0.097 -0.730; O 1.517 0.125 0.449; H -1.435 0.508 2.208; H -2.307 0.366 -1.589; H -1.409 -1.079 2.012; H -2.725 -0.938 -0.817; H -0.323 0.840 -2.454; H 0.090 -0.660 -2.578; O -3.386 3.698 -0.647; H -2.477 3.337 -0.618; H -3.600 3.763 -1.590; O -2.564 -4.112 0.401; H -2.574 -5.081 0.363; H -1.687 -3.836 0.066; O -4.929 -1.607 3.123; H -5.309 -1.335 2.250; H -5.500 -2.316 3.455; O -0.376 -2.012 -3.419; H -1.359 -1.934 -3.518; H -0.261 -2.625 -2.671; O -2.317 -2.347 2.569; H -2.426 -3.050 1.895; H -3.239 -2.080 2.793; O -3.928 -2.176 -1.007; H -3.588 -2.954 -0.512; H -4.646 -1.780 -0.461; O -3.113 -1.783 -3.632; H -3.472 -1.926 -2.726; H -3.326 -0.860 -3.838; O -4.071 1.353 0.687; H -3.361 0.842 0.225; H -4.071 2.215 0.216; O -1.944 1.465 -3.024; H -2.172 2.400 -2.904; H -2.214 1.246 -3.930; O -2.455 1.577 2.916; H -2.930 1.129 3.655; H -3.110 1.603 2.179; O -3.912 0.263 4.872; H -4.324 -0.424 4.297; H -3.355 -0.231 5.493; O -5.704 -0.796 0.635; H -6.637 -0.649 0.420; H -5.267 0.094 0.607"}], "run_times": ["a search by a learned potential (OrbMol-v2, with a cheap continuum), with single points and forces by B3LYP-D4 in C-PCM water in PySCF, 2 runs (15 to 16 atoms): 187 to 308 s each on 8 vCPUs (AMD EPYC).", "relaxation of the likeliest forms by B3LYP-D4 in C-PCM water, in PySCF, 2 runs (15 to 16 atoms): 464 to 760 s each on 8 vCPUs (AMD EPYC, Intel Xeon).", "a search by a learned potential (OrbMol-v2, with a cheap continuum), with single points by B3LYP-D4 in C-PCM water in PySCF (3 atoms): 18 s on 8 vCPUs (AMD EPYC).", "relaxation of the likeliest forms by B3LYP-D4 in C-PCM water, in PySCF (3 atoms): 17 s on 4 vCPUs (AMD EPYC).", "vibrations by B3LYP-D4 in C-PCM water, in PySCF (3 atoms): 5 s on 4 vCPUs (AMD EPYC).", "def2-TZVPD single points in PySCF, in four functionals in SMD water, and in ωB97M-V also in C-PCM and a vacuum, 10 runs (1 to 15 atoms): 9 to 620 s each on 4 vCPUs (AMD EPYC).", "vibrations by B3LYP-D4 in C-PCM water, in PySCF, 4 runs (10 to 15 atoms): 105 to 341 s each on 16 vCPUs (AMD EPYC, Intel Xeon).", "a search of outer waters by a learned potential (OrbMol-v2, with a cheap continuum), 5 runs (37 to 51 atoms): 419 to 1,357 s each on 32 vCPUs (AMD EPYC, Intel Xeon).", "relaxation with outer waters by B3LYP-D4 in C-PCM water, in PySCF, 5 runs (37 to 51 atoms): 310 to 1,317 s each on 16 vCPUs (AMD EPYC, Intel Xeon).", "vibrations with outer waters by B3LYP-D4 in C-PCM water, in PySCF, 9 runs (37 to 51 atoms): 642 to 2,089 s each on 32 vCPUs (AMD EPYC, Intel Xeon).", "def2-TZVPD single points in PySCF, in three functionals in SMD water, 2 runs (49 to 51 atoms): 1,542 to 1,706 s each on 16 vCPUs (AMD EPYC, Intel Xeon).", "single point by B3LYP-D4 in C-PCM water, in PySCF (1 atoms): 11 s on 4 vCPUs (AMD EPYC).", "def2-TZVPD single points in PySCF, in three functionals in SMD water, 3 runs (37 atoms): 535 to 639 s each on 8 vCPUs (AMD EPYC, Intel Xeon)."]}